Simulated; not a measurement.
{"formula": "AgInO2", "space_group": "R-3m", "property": "point defect", "of": {"defect": "Ag vacancy"}, "method": {"name": "HSE06 supercell at one k-point, with the atoms held where r²SCAN left them after a search in PBEsol, and corrected for its size", "program": "VASP 6.6.1, with our DFT code for the band gap and the permittivities, and pydefect 0.10.1 for the correction", "known_error": "This sort of defect wasn't checked systematically, but donors' levels deeper than 0.1 eV were 0.3 eV from measured ones on average, and anion vacancies' 0.5 eV."}, "notes": ["Charges from +1 to −1 were calculated, in a supercell of 64 atoms whose images lie 9.9 Å apart. There, at one k-point, VASP relaxed nine defect structures with PBEsol, and then, with r²SCAN, the best at each charge that the defect held. A relaxation stops, often at its first step in the second functional, once it is predicted to gain under 4 meV more in the first or 8 meV in the second, and that gain is counted. One that runs out of steps may have up to 50 meV left. The size correction (after Kumagai and Oba) uses a static permittivity of 7.4 to 9.0 by axis.", "The remaining notes are on the crystal's structure and ground state.", "r²SCAN puts Cu's and Ag's filled d levels too high, so such a compound's gap is typically 0.8 to 1.5 eV too narrow, and can close."], "caution": "Some of these results are doubtful; see the notes after them.", "structure": {"cell": {"a": 3.284, "c": 18.951}, "sites": [["Ag", "3a", 0, 0, 0], ["In", "3b", 0, 0, 0.5], ["O", "6c", 0, 0, 0.11]], "relaxed_in": "r²SCAN", "starting_structure": "a measured one from the Crystallography Open Database"}, "values": {"host_band_gap_eV": 1.62, "stable_charges": [0, -1], "transition_levels": [{"charges": "0/-1", "above_valence_band_eV": null, "below_conduction_band_eV": null}]}, "ground_state": {"method": "r²SCAN", "program": "our DFT code", "energy_above_hull_meV_per_atom": 0, "magnetic_order": "none"}, "notes_on_the_results": {"notes": ["VASP then ran HSE06 on two of the defect's structures and on the perfect cell, with the atoms held. Those are the states that were stable in r²SCAN or might become so, and the hybrid hasn't tested any other charge. The valence-band top is the perfect cell's highest level, moved by r²SCAN's step from its k-point to the true top, and the gap of 1.6 eV is HSE06's by our DFT code.", "A carrier that is widely spread in r²SCAN isn't shown to be localised in the hybrid. In so small a cell its exchange with itself and the size correction then make its level too deep, so that isn't settled. In our tests such acceptors came out 0.15 to 0.35 eV deeper than measured.", "As the Fermi level rises through the gap, the defect's charge goes from 0 to −1. (0/−1) isn't settled, and came out 0.26 eV above the valence-band top and 1.36 eV below the conduction-band bottom. No positive state was found to be stable in the gap.", "Counting from the valence-band top, the study from r²SCAN's energies, in the same gap, has (0/−1) at 0.10 eV.", "At a charge of −1, its 2 nearest O (at first 2.08 Å away) move by under 0.05 Å on average. At a charge of 0, with one unpaired electron and 47% of the atoms' spin on seven Ag, its 2 nearest O (at first 2.08 Å away) move by under 0.05 Å on average."]}, "run_times": {"this_property": ["Our DFT code, r²SCAN single point (4 atoms, 196 k-points): 3 s on 4 vCPUs (AMD EPYC).", "Our DFT code, HSE06 single point with band energies (4 atoms, 256 k-points, bands at 3 k-points): 82 s on 16 vCPUs (Intel Xeon).", "Our DFT code, r²SCAN single point with band energies (4 atoms, 432 k-points, bands at 4 k-points): 4 s on 4 vCPUs (Intel Xeon).", "Our DFT code, r²SCAN DFPT Γ-point phonons, permittivity and Born charges with their ground state (4 atoms, 256 k-points, 256-point k-mesh for the field's response in a reduced basis): 5.4 min on 4 vCPUs (Intel Xeon).", "pydefect, finite-size charge corrections, 10 runs: 1 to 3 s each on 4 vCPUs (AMD EPYC), summing to 22 s.", "Its runs, timed or not, include those on the perfect crystal, and the semilocal search for the defect's structures."]}}